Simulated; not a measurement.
{"formula": "Sc5Cu", "space_group": "C2/m", "property": "relaxed structure and formation energy", "method": {"name": "r²SCAN", "program": "dft", "known_error": "On alloys and other crystals with few anions or none in our tests, it missed measured formation enthalpies by 0.05 eV per atom and volumes by 1.5% on average. Its competing phases and elements may have used any of our builds. Put on one zero, their energies agreed within 0.13 meV per atom in nine of ten, but about one magnetic run in fifty ended in another state."}, "notes": ["A learned potential took the relaxation's first steps, and DFT finished it. No distortion of lower symmetry was looked for, except any that an order of spins or orbitals brings, so the crystal may be unstable against one.", "The hull is built from a list of measured and predicted phases of these elements, in the same method. Most of those were relaxed by a learned potential and then loosely by DFT, which in a few left the potential's cell as it was.", "In our tests the cohesive energies of 22 transition metals missed by 0.4 eV per atom on average, and a compound carries its elements' errors in proportion.", "The states at the Fermi level are averaged over about 0.1 eV.", "A label such as Sc1 counts that element's sites, in the structure's order.", "The formation energy is relative to hcp Sc (ferromagnetic in r²SCAN, unlike the real metal; the moments lower that metal by about 40 meV per Sc atom) and fcc Cu.", "Our list of phases has no other structure of this formula, so none was compared.", "r²SCAN can give a metal moments that are too large, or that the real one lacks, and can choose the wrong order."], "structure": {"cell": {"a": 11.122, "b": 3.338, "c": 7.865, "beta": 113.08}, "sites": [["Sc", "2a", 0, 0, 0], ["Sc", "4i", 0.3288, 0, 0.2049], ["Sc", "4i", 0.3625, 0, 0.6331], ["Cu", "2c", 0, 0, 0.5]], "relaxed_in": "r²SCAN", "before_relaxation": {"source": "a calculated one from the Alexandria database", "space_group": "C2/m", "cell": {"a": 11.147, "b": 3.348, "c": 7.733, "beta": 112.47}, "sites": [["Sc", "2a", 0, 0, 0], ["Sc", "4i", 0.33, 0, 0.2023], ["Sc", "4i", 0.3607, 0, 0.6368], ["Cu", "2c", 0, 0, 0.5]]}}, "values": {"formation_energy_eV_per_atom": -0.027, "energy_above_hull_meV_per_atom": 75, "cohesive_energy_eV_per_atom": 4.03, "band_gap_eV": 0.0, "states_at_fermi_level_per_eV_per_atom": 0.98, "unenhanced_sommerfeld_coefficient_mJ_per_K2_per_mol_of_atoms": 2.31, "density_g_per_cm3": 3.56, "volume_Å3_per_atom": 22.38, "magnetic_order": "ferromagnetic", "kind_of_order_is_decided_in_this_method": true, "net_moment_μB_per_formula_unit": 1.32, "dimensions_of_bonding": 3, "is_polar": false, "nearest_neighbours_Å": {"Sc–Cu": 2.73, "Sc–Sc": 3.05}, "neighbours": {"Sc1": "12 Sc at 3.16 to 3.38 Å [cuboctahedron]", "Sc2": "2 Cu at 2.89 Å and 11 Sc at 3.16 to 3.44 Å", "Sc3": "2 Cu at 2.73 Å (75° apart) and 10 Sc at 3.05 to 3.34 Å", "Cu": "8 Sc (4 at 2.73 and 4 at 2.89 Å) [cube]"}, "shortest_distances_of_other_pairs_Å": {"Cu–Cu": 3.34}, "lowest_mixture_of_other_formulas": [{"formula": "Sc2Cu", "space_group": "Pnma", "share_of_atoms": 0.5, "formation_energy_eV_per_atom": -0.205, "structure_is_by_analogy": true}, {"formula": "Sc", "share_of_atoms": 0.5}], "energy_above_that_mixture_meV_per_atom": 75}, "run_times": {"relaxation_and_ground_state": ["The learned potential PET-MAD, first guess at the structure, which DFT may not use (6 atoms): 8 s on 4 vCPUs (AMD EPYC).", "r²SCAN single point, 2 runs (6 atoms): 13 s (81 k-points, spin-polarised) and 13 s (400 k-points, light settings) on 4 vCPUs (AMD EPYC).", "r²SCAN single point, 14 runs (spin-polarised): from 10 s (6 atoms, 400 k-points, light settings) to 2.6 min (24 atoms, 120 k-points, light settings) on 16 vCPUs (AMD EPYC), summing to 8.3 min.", "r²SCAN relaxation, 2 runs (spin-polarised): 20 s (6 atoms, 288 k-points, 5 steps) and 56 s (12 atoms, 144 k-points, 4 steps) on 16 vCPUs (AMD EPYC).", "r²SCAN single point, 2 runs (spin-polarised, light settings): 3.3 min (12 atoms, 200 k-points) and 5.5 min (24 atoms, 120 k-points) on 16 vCPUs (AMD EPYC).", "r²SCAN single point with band energies (6 atoms, 900 k-points, bands at 482 k-points, spin-polarised): 35 s on 16 vCPUs (AMD EPYC).", "Together these used 5.1 vCPU-hours."]}}